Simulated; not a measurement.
{"formula": "CsRbAu4P2", "space_group": "I-4m2", "property": "spin–orbit splittings at the band edges", "method": {"name": "r²SCAN with spin–orbit coupling", "program": "dft", "known_error": "In our tests on 11 semiconductors with no atom heavier than tellurium, r²SCAN's split-off energies were typically 5% under the measured ones (in Carrier and Wei, arXiv:cond-mat/0403409), while its gaps are usually too narrow, and its spin splittings have had only one test against measurement (Sakano et al., arXiv:1205.3005)."}, "notes": ["The bands, and so the gap, were made self-consistent with spin–orbit coupling, with no atom moved.", "The remaining notes are on the crystal's structure and ground state.", "The gap in r²SCAN+rVV10 is typically 20 to 30% too narrow, by our tests.", "With spin–orbit coupling a gap in r²SCAN+rVV10 is usually too narrow, so it needn't be nearer the real one than the gap without."], "values": {"r²SCAN_gap_without_the_coupling_eV": 1.16, "r²SCAN_gap_with_the_coupling_eV": 1.0, "valence_top_at": "Γ", "conduction_bottom_at": "Γ", "valence_spin_splitting_meV": 0, "valence_spin_splitting_coefficient_α_eV_Å": "under 0.05", "conduction_spin_splitting_meV": 0, "conduction_spin_splitting_coefficient_α_eV_Å": 0.18}, "structure": {"cell": {"a": 5.925, "c": 14.412}, "sites": [["Cs", "2a", 0, 0, 0], ["Rb", "2c", 0, 0.5, 0.25], ["Au", "8i", 0.2485, 0, 0.3741], ["P", "2b", 0, 0, 0.5], ["P", "2d", 0, 0.5, 0.75]], "relaxed_in": "r²SCAN+rVV10", "starting_structure": "a calculated one from the Open Quantum Materials Database"}, "ground_state": {"method": "r²SCAN+rVV10", "program": "dft", "energy_above_hull_meV_per_atom": 25, "magnetic_order": "none"}, "notes_on_the_results": {"notes": ["Without the coupling, neither edge is a threefold level that lies clear of the other bands, so no split-off energy is given.", "Spins at the valence edge: the band's two branches lie within 1 meV of each other. Near Γ they have no splitting that is linear in k, or one with a coefficient under 0.05 eV Å.", "Spins at the conduction edge: the band's two branches lie within 1 meV of each other. Near Γ they part by 2αk, with a linear coefficient α of 0.18 eV Å across [0 0 1] and next to nothing along it. The spins turn the opposite way to k as k goes round the point, in Dresselhaus's pattern. Their component along any one axis makes up at most 50% of their squared length, with each direction of k weighted by its splitting squared. Rashba's pattern makes up 0% of the spins' squared length, with the same weights.", "The remaining notes are on the crystal's structure and ground state.", "The crystal's relaxation began in space group I-4 with 8 atoms in the primitive cell, and ended within 0.03 Å of the higher symmetry of space group I-4m2."]}, "run_times": {"this_property": ["r²SCAN single point, 2 runs (8 atoms): 9 s (32 k-points) and 10 s (147 k-points) on 4 vCPUs (Intel Xeon).", "r²SCAN single point with band energies, 2 runs (8 atoms, 32 k-points): 5 s (bands at 6 k-points) and 23 s (bands at 39 k-points) on 4 vCPUs.", "r²SCAN+SOC single point with band energies (8 atoms, 32 k-points, with a search for the band edges over many further k-points): 13 s on 16 vCPUs (AMD EPYC).", "Together these used 6.6 vCPU-minutes."]}}